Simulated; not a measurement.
{"property": "core-level binding energies and their shifts (XPS)", "surface": "Si₀.₅Ge₀.₅(100)-(2×1), with one H on each dimer atom", "species": "What this step leaves on the surface.", "step": "Ligand exchange on a hydrogen-ended face, on Si₀.₅Ge₀.₅(100)-(2×1), with one H on each dimer atom: SiH₂(NEt₂)₂ binds at Si–H and loses NEt₂ as HNEt₂", "equation": "Si–H* + SiH₂(NEt₂)₂ → Si–SiH₂(NEt₂)* + HNEt₂", "notation": "A star marks what is bound to the surface. NEt₂ is diethylamido.", "molecules": ["SiH₂(NEt₂)₂, bis(diethylamino)silane (BDEAS)", "HNEt₂, diethylamine"], "structure_from": "r²SCAN+rVV10 in our DFT code relaxed it, after a search with a learned potential. In that functional the step's energy is +0.06 eV, where a negative one is downhill. That doesn't show that the step occurs, and the product may have lower forms.", "series": ["Core levels after a step on several surfaces: SiH₂(NEt₂)₂ binds at X–H and loses NEt₂ as HNEt₂, changing the surface", "Core levels after a step on Si₀.₅Ge₀.₅(100)-(2×1), with one H on each dimer atom: SiH₂L₂ binds at Si–H and loses L as HL, changing the ligand L"], "slab": "The slab was cut from the bulk crystal, with 7 atomic layers and an H-capped back. The lowest 2 layers and their H are held. Here its cell has 29 Si, 28 Ge, 35 H, 4 C and N in all, on 1.22 nm², which makes 0.82 of the added species per nm². The alloy is one random arrangement, with each layer half Ge and every dimer Si–Ge, whereas Ge gathers at a real face.", "definition": "A binding energy is the energy that takes one electron out of that atom's core shell, with the other electrons relaxed and the nuclei held, as in the main line of an X-ray photoelectron spectrum (XPS). It counts from the clean face's vacuum level, with the substrate's own lines held where they are on the clean face, as spectra are aligned in practice. A measured spectrum counts from the sample's Fermi level, and so lies several eV lower, so it's the distances between the lines here, the substrate's included, that compare with one. A shift is this line less the other, so that a positive one is a higher binding energy. Its initial-state part is the change in the depth of the shell's Kohn–Sham level without a hole, and its final-state part is the rest, which is negative where the hole is better screened. Satellites, multiplets and vibrations are left out.", "method": "Plane-wave PAW DFT in VASP 6.6.1, in r²SCAN, HSE06 and PBEsol, all on that one structure, with a cutoff of 450 eV, real-space projectors, Gaussian smearing of 0.05 eV, a shifted 2×2 mesh, and the Coulomb kernel cut off across the vacuum. The PAW files are Si_GW, Ge_d, H, C and N_GW. Each energy is the difference of two self-consistent total energies, with and without the hole (ΔSCF). The hole is spherical and has no spin, and the rest of the core is frozen. The runs have no spin. The electron leaves the slab. Our own classical correction turns the thin slab, with a hole in every cell, into a thick solid with one hole. It treats the hole as a charge in a layered dielectric (after Komsa and Pasquarello, Phys. Rev. Lett. 110, 095505, 2013), whose permittivity is the slab's own answer to a field in r²SCAN. With a hole the bands' fillings are held, with few or no empty bands, so VASP's warnings of too few bands and of their order are expected. The energy is minimised until a step gains under 3 meV, or for at most 16 steps (twice, if those still gain over 30), in PBEsol from the ground state's orbitals, and then in each other functional from the last one's. That aims at the state which grows out of the ground state, though where the hole pulls an empty level down, electrons can drift into it. Ge's 3d shell is in the valence, so a hole in its 3p shell stands in for one in 3d. HSE06 took one point of that mesh, plus r²SCAN's change from there to the whole mesh. Charges are Bader's, from critic2, and count the hole's own. They're only a rough guide to a shift, since a hole makes its atom's basin swell, and the border between two atoms of one element moves easily. So a species' gain of Bader electrons overstates what the hole draws from the slab, most of all where its atom is bonded to the surface. A bond here is a distance within about 0.4 Å of the sum of two covalent radii. For H that is 0.3 Å, so a line's fragment may be named without an H that bridges to the surface.", "scale": "The calculation gives only differences, so each functional is made to match one measured line of each element, which no shift depends on: Si 2p3/2 at 107.1 eV in SiH4 gas (our estimate from the 107.3 eV that Ozaki et al., 2016 give for Si 2p, which we take for the doublet's centre); N 1s at 405.52 eV in NH3 gas (as given by Jana and Herbert, 2023); C 1s at 290.84 eV in CH4 gas (as given by Wang and Chong, 2025); Ge 3d5/2 at 36.85 eV in GeH4 gas (our estimate from the unresolved doublet's 36.9 eV in Perry and Jolly, 1973, on a later calibration).", "known_errors": "Our lab check was on bare and ended faces of Si, Ge, diamond and SiC, small organic molecules on Si and Ge, and bare III–V faces. r²SCAN missed 31 measured shifts between two lines of one element in one sample by 0.12 eV on average, or 25% of their mean size (HSE06 by 0.12 eV and PBEsol by 0.14 eV), and by 0.6 at most, and had the right sign in 24 of the 25 of 0.2 eV or more. It missed 6 distances between lines of unlike elements by 0.17 eV on average, or 0.06% (HSE06 by 0.16 eV and PBEsol by 0.24 eV), and by 0.3 at most. In a change of those from one species or surface to another it missed by 0.23 eV, or 25% of the changes' mean size. That met our own marks. It had no case like this one, with such a species on this sort of substrate, so these values' errors may be larger. On the molecules by which we chose the PAW files, r²SCAN's shifts differed on average from those of all-electron PySCF, whose whole core relaxes, by 0.18 eV for Si (7%; 6 molecules; 0.11 eV in the final-state part alone), 0.04 eV for N (1%; 8 molecules; 0.02 eV in the final-state part alone), 0.05 eV for C (1%; 10 molecules; 0.03 eV in the final-state part alone) and 0.04 eV for Ge (1%; 5 molecules; 0.10 eV in the final-state part alone). In tests on a few insulators and semiconductors, a line moved by 0.03 eV on average and 0.16 at most with the holes twice as far apart, at the same coverage (21 holes, in PBEsol); by 0.03 eV on average and 0.10 at most with a thicker slab (9 holes, in PBEsol); by 0.01 eV on average and 0.08 at most with a finer k-mesh (15 holes, in PBEsol); by 0.03 eV on average and 0.13 at most with a cutoff of 600 eV and exact projectors (9 holes, in r²SCAN). Between our thin slabs of one compound, the distance of the substrate's own lines from each other varies by up to about 0.4 eV (0.7 in SrTiO₃). No shift of a surface species from a free molecule was checked against measurements, and such a one also has the error of the face's vacuum level. The lines are for this coverage, and include the field of the species in the other cells. In three PBEsol tests outside metals, a quarter of the coverage moved a line by 0.14 to 0.37 eV, or 14 to 27% of the species' change to the vacuum level. A line also depends on its structure: bonds 0.02 Å shorter moved one molecule's Hf 4f by 0.22 eV.", "substrate": {"about": "Its own lines are of a hole on one atom near the clean slab's middle, which is only 4 Å under its outermost atoms, moved by their initial-state shifts to the mean of that element's atoms there.", "binding_energy_eV": {"Si 2p3/2": {"r²SCAN": 103.95, "HSE06": 104.0, "PBEsol": 104.08}, "Ge 3d5/2": {"r²SCAN": 33.63, "HSE06": 33.68, "PBEsol": 33.69}}, "standard_deviation_of_those_atoms'_levels_in_r²SCAN_eV": {"Si": 0.18, "Ge": 0.12}, "electronic_permittivity_in_the_slab's_middle_in_r²SCAN": 12.4, "change_of_the_vacuum_level_from_the_clean_face's_in_r²SCAN_eV": -0.31}, "lines": [{"line": "Si 2p3/2", "atom": "Si1", "which_is": "Si in C4H12NSi, bonded to 2 H and N, and to Si of the surface", "atoms_like_it_with_itself": 1, "bond_lengths_ang": {"H": [1.49, 1.49], "N": [1.71], "surface Si": [2.36]}, "height_over_the_clean_face's_outermost_heavy_atom_ang": 2.1, "binding_energy_eV": {"r²SCAN": 104.88, "HSE06": 104.91, "PBEsol": 104.86}, "shifts": [{"from": "the substrate's own line", "eV": {"r²SCAN": 0.93, "HSE06": 0.91, "PBEsol": 0.78}, "initial-state_part_in_r²SCAN_eV": -0.24, "final-state_part_in_r²SCAN_eV": 1.17}, {"from": "free SiH2(NEt2)2's Si bonded to 2 H and 2 N", "eV": {"r²SCAN": -1.24, "HSE06": -1.25, "PBEsol": -1.2}, "initial-state_part_in_r²SCAN_eV": 0.68, "final-state_part_in_r²SCAN_eV": -1.92}], "in_r²SCAN": {"bader_charge_without_and_with_the_hole_e": [2.3, 1.27], "species'_gain_of_bader_electrons_with_the_hole": 1.0, "correction_for_the_hole's_images_already_included_eV": 2.76}}, {"line": "N 1s", "atom": "N2", "which_is": "N in C4H12NSi, bonded to 2 C and Si", "atoms_like_it_with_itself": 1, "bond_lengths_ang": {"C": [1.46, 1.46], "Si": [1.71]}, "height_over_the_clean_face's_outermost_heavy_atom_ang": 3.1, "binding_energy_eV": {"r²SCAN": 402.76, "HSE06": 402.75, "PBEsol": 402.9}, "shifts": [{"from": "free SiH2(NEt2)2's N bonded to 2 C and Si", "eV": {"r²SCAN": -0.78, "HSE06": -0.83, "PBEsol": -0.81}, "initial-state_part_in_r²SCAN_eV": 0.64, "final-state_part_in_r²SCAN_eV": -1.42}], "in_r²SCAN": {"bader_charge_without_and_with_the_hole_e": [-1.56, -1.35], "species'_gain_of_bader_electrons_with_the_hole": 0.64, "correction_for_the_hole's_images_already_included_eV": 2.98}}, {"line": "C 1s", "atom": "C3", "which_is": "C in C4H12NSi, bonded to 2 H, N and C", "atoms_like_it_with_itself": 2, "bond_lengths_ang": {"H": [1.09, 1.1], "N": [1.46], "C": [1.53]}, "height_over_the_clean_face's_outermost_heavy_atom_ang": 4.2, "binding_energy_eV": {"r²SCAN": 290.5, "HSE06": 290.5, "PBEsol": 290.49}, "shifts": [{"from": "free SiH2(NEt2)2's C bonded to 2 H, N and C", "eV": {"r²SCAN": -0.67, "HSE06": -0.69, "PBEsol": -0.7}, "initial-state_part_in_r²SCAN_eV": 0.47, "final-state_part_in_r²SCAN_eV": -1.14}], "in_r²SCAN": {"bader_charge_without_and_with_the_hole_e": [0.43, -0.69], "species'_gain_of_bader_electrons_with_the_hole": 0.4, "correction_for_the_hole's_images_already_included_eV": 3.19}}, {"line": "C 1s", "atom": "C4", "which_is": "C in C4H12NSi, bonded to 3 H and C", "atoms_like_it_with_itself": 2, "bond_lengths_ang": {"H": [1.09, 1.09, 1.09], "C": [1.52]}, "height_over_the_clean_face's_outermost_heavy_atom_ang": 3.7, "binding_energy_eV": {"r²SCAN": 289.42, "HSE06": 289.41, "PBEsol": 289.41}, "shifts": [{"from": "free SiH2(NEt2)2's C bonded to 3 H and C", "eV": {"r²SCAN": -0.78, "HSE06": -0.8, "PBEsol": -0.81}, "initial-state_part_in_r²SCAN_eV": 0.35, "final-state_part_in_r²SCAN_eV": -1.13}], "in_r²SCAN": {"bader_charge_without_and_with_the_hole_e": [-0.01, -1.1], "species'_gain_of_bader_electrons_with_the_hole": 0.32, "correction_for_the_hole's_images_already_included_eV": 3.15}}, {"line": "Si 2p3/2", "atom": "Si5", "which_is": "surface Si bonded to 3 Ge, and to Si of the species", "atoms_like_it_with_itself": 1, "bond_lengths_ang": {"Ge": [2.39, 2.4, 2.45], "species Si": [2.36]}, "height_over_the_clean_face's_outermost_heavy_atom_ang": 0.0, "binding_energy_eV": {"r²SCAN": 103.81, "HSE06": 103.88, "PBEsol": 103.95}, "shifts": [{"from": "the substrate's own line", "eV": {"r²SCAN": -0.14, "HSE06": -0.12, "PBEsol": -0.14}, "initial-state_part_in_r²SCAN_eV": -0.2, "final-state_part_in_r²SCAN_eV": 0.06}], "in_r²SCAN": {"bader_charge_without_and_with_the_hole_e": [0.09, -0.83], "correction_for_the_hole's_images_already_included_eV": 2.46}}], "agreement_of_the_functionals": {"shifts_whose_sign_they_agree_on": 6, "shifts_whose_sign_they_disagree_on": 0, "their_mean_span": "0.05 eV, or 7% of the shifts' mean size"}, "clean_face's_top_atoms'_binding_energies_in_r²SCAN_eV": ["Si bonded to H and 3 Ge, 0.0 Å deep: 104.17", "Si bonded to H, Si and 2 Ge, 0.1 Å deep: 104.14", "Si bonded to H, 2 Si and Ge, 0.1 Å deep: 104.13", "Si bonded to Si and 3 Ge, 1.3 Å deep: 103.95"], "structure": {"about": "In Å, with z along the outward normal. The atoms with lines are numbered, and the rest of the species and the slab's nearest atoms follow.", "cell_ang": [[11.067, 0.0, 0.0], [0.0, 11.067, 0.0], [0.0, 0.0, 25.0]], "atoms": ["Si1 0.00 0.00 0.00", "N2 1.14 0.77 1.01", "C3 0.75 1.71 2.06", "C4 3.34 -0.22 1.63", "Si5 -0.48 0.97 -2.10", "H 0.50 -1.36 -0.35", "H -1.28 -0.10 0.76", "C 2.57 0.71 0.69", "C 0.58 3.14 1.57", "H 2.94 -1.23 1.56", "H 3.25 0.11 2.67", "H 4.40 -0.24 1.37", "H 3.00 1.71 0.71", "H 2.69 0.36 -0.34", "H -0.18 1.35 2.50", "H 1.51 1.67 2.85", "H 1.50 3.53 1.14", "H -0.20 3.19 0.80", "H 0.28 3.80 2.40", "H 2.79 3.50 -0.73", "Ge 1.34 1.92 -3.33", "Ge -1.38 -0.80 -3.44", "Ge -2.20 2.72 -2.14", "H 2.91 -2.55 -0.68", "H 5.79 0.43 -0.76", "H -2.64 3.09 -0.71", "H -2.82 -2.09 -0.68", "H 0.24 5.94 -0.79", "Ge 2.34 3.82 -2.16"]}, "run_times": ["the ground state of a slab in VASP, in PBEsol and then r²SCAN, with its answer to a field (97 atoms): 1,211 s on 16 vCPUs (AMD EPYC).", "the ground state of a slab in VASP, in PBEsol and then r²SCAN and then HSE06 (97 atoms): 1,928 s on 16 vCPUs (Intel Xeon).", "a core hole of a slab in VASP, in PBEsol and then r²SCAN, 5 runs (97 atoms): 423 to 643 s each on 16 vCPUs (AMD EPYC, Intel Xeon).", "a core hole of a slab in VASP, in PBEsol and then r²SCAN and then HSE06, 5 runs (97 atoms): 667 to 1,125 s each on 16 vCPUs (AMD EPYC, Intel Xeon)."]}